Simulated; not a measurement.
{"formula": "Cu2ZnSiTe4", "space_group": "I-42m", "property": "point defect", "of": {"defect": "Mg on Cu's site"}, "method": {"name": "r²SCAN+rVV10 supercell at one k-point, searched from several starting structures in PBEsol, corrected for its size, and set against HSE06's band edges, with the energies of the states that are stable or nearly so from a larger supercell of 128 atoms", "program": "VASP 6.6.1, with our DFT code for the band edges and the permittivity, and pydefect 0.10.1 for the correction", "known_error": "Twenty donors' levels were 0.15 eV from measured ones on average, but the seven deeper than 0.1 eV were 0.4 off and the worst 1.4; formation energies were 0.5 eV off for Schottky and Frenkel pairs, nearly all in halides, and a like calculation of neutral oxygen vacancies was 0.8 eV off; those tests had no larger supercell."}, "notes": ["Charges from +1 to −1 were calculated, in a supercell of 48 atoms whose images lie 11.1 Å apart. There, at one mean-value k-point, away from Γ, VASP relaxed eight defect structures with PBEsol, and then, with r²SCAN+rVV10, the best at each charge that the defect held. A relaxation stops, often at its first step in the second functional, once it is predicted to gain under 4 meV more in the first or 8 meV in the second, and that gain is counted. One that runs out of steps may have up to 50 meV left. The size correction (after Kumagai and Oba) uses a static permittivity of 12.6 to 12.7 by axis.", "Only the nearest neighbours are listed, so longer bonds may be left out.", "The remaining notes are on the crystal's structure and ground state.", "r²SCAN+rVV10 puts Cu's and Ag's filled d levels too high, so such a compound's gap is typically 0.6 to 1.1 eV too narrow, and can close.", "With spin–orbit coupling a gap in r²SCAN+rVV10 is usually too narrow, so it needn't be nearer the real one than the gap without."], "caution": "Some of these results are doubtful; see the notes after them.", "structure": {"cell": {"a": 5.947, "c": 11.842}, "sites": [["Cu", "4d", 0, 0.5, 0.25], ["Zn", "2a", 0, 0, 0], ["Si", "2b", 0, 0, 0.5], ["Te", "8i", 0.2422, 0.2422, 0.3703]], "relaxed_in": "r²SCAN+rVV10", "starting_structure": "a calculated one from the Materials Project"}, "values": {"host_band_gap_eV": 1.03, "stable_charges": [1, 0], "further_charges_may_be_stable": true, "transition_levels": [{"charges": "+1/0", "above_valence_band_eV": 1.01, "below_conduction_band_eV": 0.02, "kind": "shallow donor"}], "formation_energy_with_fermi_level_at_valence_band_top_eV": {"+1": 0.41, "0": 1.42}, "formation_energy_with_fermi_level_in_mid_gap_eV": 0.93, "growth_for_these_energies": {"favours_the_defect": "most", "chemical_potentials_from_elements_at_0_K_eV": {"Mg": -1.91, "Cu": -0.1}, "in_equilibrium_with": ["the phases into which the crystal would decompose, in its place", "solid Cu₄Si from our own calculations", "solid Si₂Te₃ from our own calculations", "solid ZnTe from the Materials Project", "solid MgTe from the Materials Project"]}}, "ground_state": {"method": "r²SCAN+rVV10", "program": "our DFT code", "energy_above_hull_meV_per_atom": 11, "magnetic_order": "none"}, "notes_on_the_results": {"notes": ["Aligned by the mean electrostatic potential, HSE06's valence-band top lies 0.42 eV below r²SCAN+rVV10's, and its conduction-band bottom 0.11 eV above r²SCAN+rVV10's, whose gap is 0.50 eV with the supercell's settings. These values leave out spin–orbit coupling, which narrows the ground state's gap by 0.17 eV. Unless it is said below, a deep level stays put while those edges move, so its depth changes by that edge's shift.", "With r²SCAN+rVV10, VASP also relaxed the states that are stable or nearly so in a larger supercell, of 128 atoms whose images lie 16.8 Å apart, and corrected them likewise. That changed their energies by +0.01 eV at +1 and −0.06 eV at 0. The results include those changes, while the structures and any other state's energy are the first cell's. Counting from the valence-band top, the first cell alone gave (+1/0) shallow, about 0.019 eV from the conduction-band bottom by a hydrogen-like model.", "The level (+1/0) is shallow: no deeper state of its electron was found by a search that began in PBEsol, and a hydrogen-like model with a calculated band mass of 0.22 free-electron masses binds it by roughly 0.019 eV.", "At a charge of +1, it has 4 Te at 2.71 Å, where Cu had 4 Te at 2.54 Å.", "These energies put the crystal 11 meV per atom above its competing phases of other formulas, which is within the functional's error, so it is taken as level with them, which narrows the chemical potentials' range or fixes them.", "At a charge of −1 the extra electrons spread widely from each of the search's usual starting structures that settled in PBEsol, whose conduction band lies too low. So four distorted starting structures were relaxed again at a k-point where that band lies 0.28 eV higher. None gave a settled structure with those electrons localised in the gap. A DX centre isn't ruled out.", "With the Fermi level at the valence-band top, the formation energy is 3.24 eV at a charge of −1. By these runs that charge is never stable, and in a larger cell the defect may not keep it."]}, "run_times": {"this_property": ["Our DFT code, r²SCAN single point, 2 runs (8 atoms): 11 s (200 k-points) and 14 s (75 k-points) on 4 vCPUs (Intel Xeon).", "Our DFT code, r²SCAN single point with band energies, 3 runs (8 atoms): from 9 s (5×5×5 k-mesh, bands at 4 k-points) to 24 s (147 k-points, bands at 70 k-points) on 4 vCPUs (Intel Xeon 6975P-C), summing to 44 s.", "Our DFT code, HSE06 single point with band energies (8 atoms, 75 k-points, bands at 3 k-points): 61 s on 16 vCPUs (AMD EPYC).", "Our DFT code, r²SCAN DFPT Γ-point phonons, permittivity and Born charges with their ground state (8 atoms, 200 k-points, further k-points of its own for the field's response): 5.5 min on 4 vCPUs (Intel Xeon Platinum 8488C).", "pydefect, finite-size charge corrections, 10 runs: 2 to 3 s each on 4 vCPUs, summing to 22 s.", "Its runs, timed or not, include those on the perfect crystal, and any on an element, but not those behind its hull of competing phases."]}}